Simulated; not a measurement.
{"material": "bilayer Nb₂CS₂", "family": "van der Waals bilayers", "design": {"layer": "Nb2CS2"}, "joint": "bilayer Nb₂CS₂", "method": "Two layers in vacuum, at 0 K, with their atoms and lattice relaxed in r²SCAN+rVV10 (PAW, 500 eV, and 700 eV for the lattice). They are also pressed up to 1.2 Å closer and relaxed again, and the lower minimum is kept. Stiffnesses are those between the layers' centres of mass, with each plane of atoms free to move as a whole, and that for shear is the mean of two directions. The parted layers keep the joint's lattice. Where a crystal has two unlike gaps that alternate, only one is calculated. Band gaps are found on a k-mesh, where any spin–orbit shift is r²SCAN's, and any shift to HSE06 is interpolated from a mesh that may be coarser. Energies and forces have no spin–orbit coupling or dipole correction. No other stacking, magnetic order or charge-density wave is sought.", "check_against_measurements": {"summary": "Against the shear modes of few-layer graphene, hBN and 18 stacks of chalcogenides, measured by Raman scattering or pump and probe, the mean shear stiffness was 38% off in a change between two of them, and it met the check's bar only without Bi₂Te₃ (Zhao et al., 2014), which had been set aside beforehand. It was too low in every case, and by 26 to 62% in the tellurides, among them MnBi₂Te₄ (Bartram et al., 2022), the only magnet or ternary, and one crystal's softer direction was threefold off (Froehlicher et al., 2017). Against breathing modes the normal stiffness was too low in 17 of 20 crystals, and most of its error is from Bi₂Te₃ and MnBi₂Te₄, whose measurements others contradict. The gap was 0.15 Å wider on average than 26 bulk crystals' (Crystallography Open Database), or 0.08 Å without the four whose outermost atoms are pnictogens. The work of separation missed its bar, and at 0.19 J/m² off in a change did no better than predicting none.", "properties": {"shear stiffness": {"bar": "met", "least_change_taken_as_resolved": "40%"}, "normal stiffness": {"bar": "missed, with an error in a change of 76% on all 20 crystals, against a bar of 28%, and 104% for predicting no change", "least_change_taken_as_resolved": "80%"}, "gap between the layers": {"bar": "missed, with an error in a change of 0.33 Å, against a bar of 0.15, and 0.64 for predicting no change", "least_change_taken_as_resolved": "0.35 Å"}}, "failed": {"work of separation": "an error in a change of 0.19 J/m², against a bar of 0.10 and 0.19 for predicting no change"}}, "start": "The layers began as they lie in a library's structure of the crystal, which a learned potential had relaxed. Their gap began at 3.65 Å. Once relaxed, they were pressed 1.2 Å closer and relaxed again, which led to the same energy, within 0.002 J/m².", "spins": "The calculation has no spin polarisation.", "k_mesh": [19, 19], "values": {"normal_stiffness_GPa_per_nm": 64.8, "breathing_mode_per_cm": 28.0, "breathing_mode_share_of_rigid_motion": 1.0, "shear_stiffness_GPa_per_nm": 19.0, "shear_modes_per_cm": [15.1, 15.2], "gap_between_outermost_nuclei_angstrom": 3.0, "nearest_atoms": "S–S", "nearest_distance_angstrom": 3.55, "work_of_separation_J_per_m2": 0.381, "rigid_pull_angstrom_and_J_per_m2": [[-0.368, 0.0653], [-0.188, 0.0145], [-0.008, 0.0], [0.172, 0.0087], [0.352, 0.031], [0.532, 0.06], [0.712, 0.0913], [0.892, 0.1221], [1.072, 0.1509]], "one_layer_as_it_lies_in_the_joint": {"method": "r²SCAN+rVV10 without spin–orbit coupling", "band_gap_eV": 0}, "bilayer": {"method": "r²SCAN+rVV10 without spin–orbit coupling", "band_gap_eV": 0}}, "structure_before_relaxing": {"lattice_angstrom": [[3.2948, 0.0, 0.0], [-1.6474, 2.8534, 0.0], [0.0, 0.0, 29.16]], "symbols": ["Nb", "Nb", "S", "C", "S", "Nb", "Nb", "S", "C", "S"], "positions_angstrom": [[0.0, 0.0, 8.725], [1.647, 0.951, 11.108], [1.647, 0.951, 7.078], [0.0, 1.902, 9.917], [0.0, 0.0, 12.755], [1.647, 0.951, 18.052], [0.0, 1.902, 20.435], [0.0, 1.902, 16.405], [0.0, 0.0, 19.243], [1.647, 0.951, 22.082]], "layer": [0, 0, 0, 0, 0, 1, 1, 1, 1, 1]}, "structure": {"lattice_angstrom": [[3.2808, 0.0, 0.0], [-1.6404, 2.8412, 0.0], [0.0, 0.0, 29.16]], "symbols": ["Nb", "Nb", "S", "C", "S", "Nb", "Nb", "S", "C", "S"], "positions_angstrom": [[0.0, 0.0, 9.087], [1.64, 0.947, 11.467], [1.64, 0.947, 7.466], [0.0, 1.894, 10.275], [0.0, 0.0, 13.084], [1.64, 0.947, 17.701], [0.0, 1.894, 20.081], [0.0, 1.894, 16.084], [0.0, 0.0, 18.893], [1.64, 0.947, 21.702]], "layer": [0, 0, 0, 0, 0, 1, 1, 1, 1, 1]}, "run_times": ["r²SCAN+rVV10 relaxation of the lattice in the DFT code, 2 runs (10 atoms): 109 to 153 s each on 16 vCPUs (Intel Xeon).", "r²SCAN+rVV10 relaxation (10 atoms): 6 s on 16 vCPUs (AMD EPYC).", "r²SCAN+rVV10 relaxation, 2 runs (5 atoms): 53 to 55 s each on 4 vCPUs (AMD EPYC).", "r²SCAN+rVV10 single points, 6 runs (10 atoms): 49 to 304 s each on 16 vCPUs (AMD EPYC).", "r²SCAN+rVV10 band edges, 2 runs (5 to 10 atoms): 4 to 5 s each on 16 vCPUs (AMD EPYC)."]}